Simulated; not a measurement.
{"title": "On fluorinated wurtzite ZnO(10-10), with 11.9 F per nm², SiCl₃(CH₃) hands one Cl to one Zn atom, and leaves with one of the surface's halogen atoms", "sort": "barrier of a ligand exchange", "process": "A model of a step in thermal atomic layer etching. Materials and reagents are varied systematically, so this pair needn't be a known or workable etch.", "equation": "F* + SiCl₃(CH₃) → Cl* + SiFCl₂(CH₃)", "notation": "A star marks what is bound to the surface. Each gas is the one written molecule, though some would condense or form dimers, as those of Al and Ga do strongly.", "surface": "fluorinated wurtzite ZnO(10-10), with 11.9 F per nm². The reacting atom is one of the top Zn atoms, chosen for its bonds to F. It starts with 4 F and 1 O as neighbours, of which no F is terminal. Only paths that hand the ligand to that atom were searched.", "series": [{"series": "On fluorides and fluorinated surfaces, SiCl₃(CH₃) hands one Cl to a metal atom, and leaves with one of the surface's halogen atoms", "what_changes": "the surface", "here": "fluorinated wurtzite ZnO(10-10), with 11.9 F per nm²"}, {"series": "On fluorinated wurtzite ZnO(10-10), with 11.9 F per nm², a reagent hands one Cl to one Zn atom, and leaves with one of the surface's halogen atoms", "what_changes": "the reagent", "here": "SiCl₃(CH₃)"}, {"series": "On fluorinated wurtzite ZnO(10-10), with 11.9 F per nm², a compound of Si hands one Cl to one Zn atom, and leaves with one of the surface's halogen atoms", "what_changes": "the ligands that stay", "here": "SiCl₃(CH₃)"}], "method": {"slab": "The slab was cut from the bulk crystal, with 4 bilayers, of which the lowest 2 are held. Some of the top layer's O were each exchanged for two F, at places that were sought with the learned potential PET-MAD and ranked in r²SCAN+rVV10. That layer is an oxyfluoride, with about a quarter of the F below the surface. Its back has the same ending, which is held too. For this record DFT relaxed all but the 72 held atoms of the slab's 144 (Zn₆₄O₄₈F₃₂), in a periodic cell of 12.23 by 12.23 Å at 116° (1.34 nm²) that is 30 Å high.", "dft": "Plane-wave PAW DFT, with a cutoff of 570 eV (around which the plane waves fade out), the Γ point alone, Gaussian smearing of 0.02 eV and a dipole correction. Each gas is one molecule in a box, at the same cutoff. Structures were converged on r²SCAN+rVV10's own forces, to 0.03 eV/Å unless a doubt says otherwise, by our optimiser, in which a learned potential only chooses the next point. Each energy is then a single point with a search for lower electronic states, magnetic ones included. The values in HSE06-D3(BJ), rev-vdW-DF2, RPBE and ωB97M-V are such single points on r²SCAN+rVV10's structures, and not those methods' own minima or saddles. RPBE has no dispersion term, so can put a state that dispersion binds, as it does a large adsorbed molecule, far too high.", "search": "Paths were searched with the potential PET-MAD (PET-MAD-S 1.6, learned from r²SCAN without spin), with D3(BJ) added. From 48 choices of reacting atoms it relaxed 224 poses with the bonds half made, tried to climb from 33 of them to saddles, and drove the bonds from 20 other starts, and found 23 paths, repeats included. The choices were of these sorts: Si goes to a bridging F of the same Zn atom; Si goes to a bridging F that isn't bonded to that Zn atom. 6 of the lowest paths were then tried in DFT. The record gives one that runs downhill from the gas if there is one, and otherwise the lowest, preferring those without side reactions. Each saddle has a negative curvature in DFT, and was followed down on both sides. A lower path, or another reaction altogether, may exist. Any barrier between the gas and the path's start wasn't searched for in DFT. Where a path's products lie above its saddle, it was ranked mostly by their energy in the potential. The potential also searched for deeper bound states, from about 30 starts in which the ligand had already passed.", "zero_point_terms": "They are harmonic, from the vibrations of 15 atoms at and around the reacting bonds, with all the others held.", "warnings": "The optimiser's points go through the program's interface for dynamics, which can warn of a trajectory's energy whenever the search jumps to an unrelated structure. A real change of electronic state at a given structure shows against its single point, and is then listed as a doubt."}, "known_errors": ["This sort missed our check against the temperatures at which chlorosilanes begin to exchange Cl for F on fluoride powders, which tests only an order. Over 14 cases, the path's highest point over the free reagent in r²SCAN+rVV10 put 16 of 22 like pairs (73%) in the measured order, where the mark was 75% and chance gives 50%. No other reagent or sort of surface was tested. Si(CH₃)₄, which doesn't react, lay above SiCl₄ on 5 of the 5 fluorides that have both values, where the mark was 5 of 6. No single step's measured barrier was found.", "A search with twice the effort and another seed led DFT to a highest saddle or a product over 0.1 eV lower in 8 of 28 repeated cases (by up to 1.19 eV), and to another sort of outcome in 3. On bare oxides alone, it found a lower one in 4 of 7. A finer k-mesh changed 14 cases' energies by 0.003 eV on average (0.4% of their mean size), and by at most 0.01.", "Molecules and crystals passed our check of the changes between like cases, against measured or tabulated enthalpies, which include the vibrations that these energies lack. r²SCAN+rVV10's mean errors, with their shares of the enthalpies' mean size, were 0.17 eV (5%) for 19 sublimations of halides, 0.10 eV (9%) for 13 gaseous dimers and adducts, 0.31 eV (33%) for 9 gas reactions that each exchange two to four F for Cl (half of it from InF₃ alone) and 0.33 eV (35%) for 4 reactions that form gaseous acetylacetonates. In the first two groups its values mostly lie above the enthalpies. On r²SCAN+rVV10's structures the four shares were 4, 8, 50 and 52% in HSE06-D3(BJ); 11, 10, 39 and 46% in rev-vdW-DF2; 43, 42, 41 and 53% in RPBE; 4, 5, 35 and 24% in ωB97M-V.", "Energies are electronic ones, extrapolated to no smearing, with no zero-point, thermal or entropy terms and no spin–orbit coupling. They hold for this slab and coverage, and the slab's size wasn't varied for this case."], "reacting_bonds": {"site_and_mechanism": "Si goes to a bridging F of the same Zn atom", "bonds_to_form": ["Cl147–Zn131", "Si145–F144"], "bonds_to_break": ["Si145–Cl147"], "bonds_free_to_break_or_stay": ["F144–Zn131"]}, "outcome": "One saddle was found on the path. Off this path, a larger rise is the leaving molecule's desorption (with any later settling of the surface), after the exchange, from the most strongly bound state that a separate search found.", "values": [{"quantity": "barrier", "definition": "The energy of the saddle less that of the path's start.", "eV": {"r²SCAN+rVV10": 0.54, "HSE06-D3(BJ)": 0.61, "rev-vdW-DF2": 0.6, "RPBE": 0.82, "ωB97M-V": 0.58}, "agreement": "The slab's 4 methods with dispersion span 0.07 eV, or 13% of r²SCAN+rVV10's value.", "zero_point_term_to_add_eV": {"r²SCAN+rVV10": 0.01}}, {"quantity": "saddle's energy from the gas", "definition": "The energy of the saddle less that of the reactants apart. It's negative where the saddle lies below the gas's level.", "eV": {"r²SCAN+rVV10": -0.07, "HSE06-D3(BJ)": 0.0, "rev-vdW-DF2": 0.17, "RPBE": 1.23, "ωB97M-V": -0.02}, "agreement": "The slab's 4 methods with dispersion disagree on the sign, and span 0.24 eV. RPBE, without dispersion, has the opposite sign to r²SCAN+rVV10.", "zero_point_term_to_add_eV": {"r²SCAN+rVV10": 0.02}}, {"quantity": "reverse barrier", "definition": "The energy of the saddle less that of the path's end.", "eV": {"r²SCAN+rVV10": 1.0, "HSE06-D3(BJ)": 0.99, "rev-vdW-DF2": 0.93, "RPBE": 0.81, "ωB97M-V": 1.01}, "agreement": "The slab's 4 methods with dispersion span 0.08 eV, or 8% of r²SCAN+rVV10's value.", "zero_point_term_to_add_eV": {"r²SCAN+rVV10": 0.0}}, {"quantity": "largest rise", "definition": "Each method's own largest rise from one state to a later one, between the reactants and the products, among the path's states that it calculated. In r²SCAN+rVV10 it's from the path's start to the saddle.", "eV": {"r²SCAN+rVV10": 0.54, "HSE06-D3(BJ)": 0.61, "rev-vdW-DF2": 0.6, "RPBE": 1.23, "ωB97M-V": 0.58}, "agreement": "The slab's 4 methods with dispersion span 0.07 eV, or 13% of r²SCAN+rVV10's value.", "zero_point_term_to_add_eV": {"r²SCAN+rVV10": 0.01}}, {"quantity": "adsorption energy", "definition": "The energy of the path's start less that of the reactants apart. It's negative where the gas binds, before it reacts. Only places near the reacting sites were searched.", "eV": {"r²SCAN+rVV10": -0.61, "HSE06-D3(BJ)": -0.61, "rev-vdW-DF2": -0.43, "RPBE": 0.41, "ωB97M-V": -0.6}, "agreement": "The slab's 4 methods with dispersion agree on the sign, and span 0.18 eV, or 30% of r²SCAN+rVV10's value. RPBE, without dispersion, has the opposite sign to r²SCAN+rVV10.", "zero_point_term_to_add_eV": {"r²SCAN+rVV10": 0.02}}, {"quantity": "reaction energy", "definition": "The energy of the products apart less that of the reactants apart. It's negative where the step releases energy. The surface after was relaxed from this path's end, and may not be in its lowest form.", "eV": {"r²SCAN+rVV10": -1.06, "HSE06-D3(BJ)": -1.06, "rev-vdW-DF2": -0.99, "RPBE": -0.87, "ωB97M-V": -1.03}, "agreement": "The slab's 4 methods with dispersion agree on the sign, and span 0.07 eV, or 7% of r²SCAN+rVV10's value. RPBE, without dispersion, has the same sign as r²SCAN+rVV10.", "zero_point_term_to_add_eV": {"r²SCAN+rVV10": 0.01}}, {"quantity": "reaction energy before anything leaves", "definition": "The energy of the path's end less that of the reactants apart.", "eV": {"r²SCAN+rVV10": -1.07, "HSE06-D3(BJ)": -0.99, "rev-vdW-DF2": -0.76, "RPBE": 0.42, "ωB97M-V": -1.03}, "agreement": "The slab's 4 methods with dispersion agree on the sign, and span 0.31 eV, or 29% of r²SCAN+rVV10's value. RPBE, without dispersion, has the opposite sign to r²SCAN+rVV10.", "zero_point_term_to_add_eV": {"r²SCAN+rVV10": 0.03}}, {"quantity": "desorption energy of what leaves", "definition": "The energy of the products apart less that of the path's end. It includes the surface's relaxation afterwards, and no barrier to it was searched for.", "eV": {"r²SCAN+rVV10": 0.01, "HSE06-D3(BJ)": -0.07, "rev-vdW-DF2": -0.23, "RPBE": -1.28, "ωB97M-V": 0.0}, "agreement": "The slab's 4 methods with dispersion lie on both sides of zero, and span 0.24 eV.", "zero_point_term_to_add_eV": {"r²SCAN+rVV10": -0.02}}, {"quantity": "energy of the deepest bound state that a separate search found", "definition": "From the reactants apart. The potential proposed it, and DFT relaxed it. The way into it wasn't calculated. In it the exchange is done, and the molecule that is to leave is still adsorbed. It has the bonds Zn131–Cl147 2.27, Zn136–Cl147 2.29, F139–Si145 1.62, Si145–Cl146 2.02, Si145–Cl148 2.03 and Si145–C149 1.83 Å.", "eV": {"r²SCAN+rVV10": -1.73, "HSE06-D3(BJ)": -1.7, "rev-vdW-DF2": -1.43, "RPBE": -0.38, "ωB97M-V": -1.69}, "agreement": "The slab's 4 methods with dispersion agree on the sign, and span 0.30 eV, or 17% of r²SCAN+rVV10's value. RPBE, without dispersion, has the same sign as r²SCAN+rVV10."}, {"quantity": "rise from that state", "definition": "The energy of the leaving gas and the surface after the step, less that state's. It is the leaving molecule's desorption (with any later settling of the surface), after the exchange, from the most strongly bound state that a separate search found. It matters only if the molecule reaches that state. The other values count from the path's own states.", "eV": {"r²SCAN+rVV10": 0.67, "HSE06-D3(BJ)": 0.64, "rev-vdW-DF2": 0.43, "RPBE": -0.49, "ωB97M-V": 0.65}, "agreement": "The slab's 4 methods with dispersion span 0.24 eV, or 36% of r²SCAN+rVV10's value. RPBE, without dispersion, has the opposite sign to r²SCAN+rVV10."}], "rate_constants": {"about": "log₁₀ of rates in s⁻¹ over one saddle at one site, by harmonic transition-state theory. Each takes its method's energies, and r²SCAN+rVV10's quantum vibrations of the atoms that the zero-point terms cover, with those under 50 cm⁻¹ raised to that. The spread is that of the methods with dispersion. It isn't the whole error, since tunnelling, other paths, anharmonic motion and the other atoms' entropy are left out. None is given where a barrier is too low for the theory, or from a molecule that the method binds by under 3kT. They haven't been checked against measurements, and aren't rates of growth or etching.", "tables": [{"of": "From the gas over the saddle. It's for a free site and an ideal gas at 1 Torr, and holds while adsorbed molecules mostly desorb again. None is given where they would mostly fill the site.", "rates": [{"celsius": 150, "log10_per_second": {"r²SCAN+rVV10": 0.3, "HSE06-D3(BJ)": -0.4, "rev-vdW-DF2": -2.5, "RPBE": -15.1, "ωB97M-V": -0.2}, "spread_in_decades": 2.8}, {"celsius": 250, "log10_per_second": {"r²SCAN+rVV10": 0.4, "HSE06-D3(BJ)": -0.3, "rev-vdW-DF2": -1.9, "RPBE": -12.1, "ωB97M-V": -0.1}, "spread_in_decades": 2.3}, {"celsius": 350, "log10_per_second": {"r²SCAN+rVV10": 0.4, "HSE06-D3(BJ)": -0.1, "rev-vdW-DF2": -1.5, "RPBE": -10.1, "ωB97M-V": 0.0}, "spread_in_decades": 1.9}]}, {"of": "From the path's start over the saddle. The molecule can desorb instead, so this doesn't rank gases by how readily they react.", "rates": [{"celsius": 150, "log10_per_second": {"r²SCAN+rVV10": 5.2, "HSE06-D3(BJ)": 4.4, "rev-vdW-DF2": 4.5, "RPBE": null, "ωB97M-V": 4.8}, "spread_in_decades": 0.8}, {"celsius": 250, "log10_per_second": {"r²SCAN+rVV10": 6.5, "HSE06-D3(BJ)": 5.8, "rev-vdW-DF2": 5.9, "RPBE": null, "ωB97M-V": 6.1}, "spread_in_decades": 0.7}, {"celsius": 350, "log10_per_second": {"r²SCAN+rVV10": 7.3, "HSE06-D3(BJ)": 6.7, "rev-vdW-DF2": 6.8, "RPBE": null, "ωB97M-V": 7.0}, "spread_in_decades": 0.6}]}]}, "states": {"about": "All of these are r²SCAN+rVV10's, unless a key names another method. An atom's number is its place in the cell, and a bonded neighbour is any atom within about 1.3 times the sum of the covalent radii, which at a saddle can be a mere contact. Energies count from the surface before the step, with any arriving gas far away. An imaginary wavenumber is from DFT's curvature along a direction that the optimiser's model gave, so its size is a lower limit. Stiff vibrations are the harmonic ones above 1300 cm⁻¹, of the atoms around the reacting bonds alone. A slab's gap and edges are those of the whole thin slab at its k-points, surface states and underside included, so they aren't the material's own. Where a molecule has no bound empty level, its LUMO is a state of its box. The dipole is the whole cell's, and is positive where its positive end is on top.", "in_order": [{"state": "the surface before the step", "is": "a minimum", "lengths_Å": {"F144–Zn131": 1.94}, "bonded_neighbours_Å": {"Zn131": "F139 1.92, F144 1.94, F122 2.08, F107 2.23, O117 2.01", "F144": "Zn131 1.94, Zn133 1.94"}, "bader_charges_e": {"Zn131": 1.46, "F144": -0.74}, "gap_eV": {"r²SCAN+rVV10": 1.79, "HSE06-D3(BJ)": 3.08}, "band_edges_from_the_vacuum_eV": {"r²SCAN+rVV10": {"highest_filled": -7.93, "lowest_empty": -6.14}, "HSE06-D3(BJ)": {"highest_filled": -8.88, "lowest_empty": -5.8}}, "dipole_e_Å": -0.04}, {"state": "the arriving gas", "is": "a molecule of SiCH₃Cl₃", "lengths_Å": {"Si145–Cl147": 2.04}, "stiff_vibrations_per_cm": [1443, 1444, 3043, 3127, 3128], "bonded_neighbours_Å": {"Si145": "C149 1.84, Cl147 2.04, Cl146 2.04, Cl148 2.04", "Cl147": "Si145 2.04"}, "bader_charges_e": {"Si145": 2.99, "Cl147": -0.78}, "homo_lumo_gap_eV": {"r²SCAN+rVV10": 7.48, "HSE06-D3(BJ)": 8.03}}, {"state": "the path's start", "is": "a minimum", "energy_eV": -0.61, "lengths_Å": {"Cl147–Zn131": 3.22, "Si145–F144": 3.5, "Si145–Cl147": 2.06, "F144–Zn131": 1.93}, "stiff_vibrations_per_cm": [1439, 1447, 3038, 3128, 3135], "bonded_neighbours_Å": {"Zn131": "F139 1.92, F144 1.93, F122 2.10, F107 2.25, O117 2.02", "F144": "Zn131 1.93, Zn133 1.94", "Si145": "C149 1.83, Cl148 2.03, Cl146 2.04, Cl147 2.06", "Cl147": "Si145 2.06"}, "bader_charges_e": {"Zn131": 1.45, "F144": -0.75, "Si145": 2.99, "Cl147": -0.76, "sum over the atoms from the gas": 0.05}, "gap_eV": {"r²SCAN+rVV10": 1.77, "HSE06-D3(BJ)": 3.03}, "dipole_e_Å": 0.33}, {"state": "the saddle", "is": "a saddle", "energy_eV": -0.07, "lengths_Å": {"Cl147–Zn131": 2.39, "Si145–F144": 1.78, "Si145–Cl147": 2.4, "F144–Zn131": 2.24}, "angles_deg": {"Si145–Cl147–Zn131": 88, "F144–Zn131–Cl147": 69, "Cl147–Si145–F144": 76, "Zn131–F144–Si145": 111}, "imaginary_wavenumber_per_cm": 53, "stiff_vibrations_per_cm": [1445, 1447, 3032, 3122, 3138], "bonded_neighbours_Å": {"Zn131": "F139 1.94, F122 2.12, F107 2.16, F144 2.24, O117 2.03, Cl147 2.39", "F144": "Si145 1.78, Zn133 2.13, Zn131 2.24", "Si145": "F144 1.78, C149 1.86, Cl148 2.07, Cl146 2.08, Cl147 2.40", "Cl147": "Zn131 2.39, Si145 2.40"}, "bader_charges_e": {"Zn131": 1.42, "F144": -0.87, "Si145": 2.98, "Cl147": -0.67}, "gap_eV": {"r²SCAN+rVV10": 1.8, "HSE06-D3(BJ)": 2.84}, "dipole_e_Å": 0.09}, {"state": "the path's end", "is": "a minimum", "energy_eV": -1.07, "lengths_Å": {"Cl147–Zn131": 2.26, "Si145–F144": 1.62, "Si145–Cl147": 4.06, "F144–Zn131": 2.55}, "stiff_vibrations_per_cm": [1438, 1442, 3038, 3122, 3132], "bonded_neighbours_Å": {"Zn131": "F139 1.95, F122 2.12, F107 2.15, O117 2.08, Cl147 2.26", "F144": "Si145 1.62", "Si145": "F144 1.62, C149 1.83, Cl146 2.02, Cl148 2.03", "Cl147": "Zn131 2.26, Zn113 2.62"}, "bader_charges_e": {"Zn131": 1.39, "F144": -0.89, "Si145": 3.08, "Cl147": -0.62}, "gap_eV": {"r²SCAN+rVV10": 1.79, "HSE06-D3(BJ)": 3.05}, "dipole_e_Å": 0.55, "other_bonds_since_the_reactants": "Zn113–Cl147 formed, and Zn133–F144 parted"}, {"state": "the surface after the step", "is": "a minimum", "lengths_Å": {"Cl147–Zn131": 2.29}, "bonded_neighbours_Å": {"Zn131": "F139 1.94, F122 2.08, F107 2.20, O117 2.02, Cl147 2.29", "Cl147": "Zn133 2.28, Zn131 2.29"}, "bader_charges_e": {"Zn131": 1.39, "Cl147": -0.58}, "gap_eV": {"r²SCAN+rVV10": 1.79, "HSE06-D3(BJ)": 3.07}, "band_edges_from_the_vacuum_eV": {"r²SCAN+rVV10": {"highest_filled": -7.9, "lowest_empty": -6.11}, "HSE06-D3(BJ)": {"highest_filled": -8.85, "lowest_empty": -5.78}}, "dipole_e_Å": -0.02, "other_bonds_since_the_reactants": "Zn133–Cl147 formed"}, {"state": "the leaving gas", "is": "a molecule of SiCH₃Cl₂F", "lengths_Å": {"Si145–F144": 1.58}, "stiff_vibrations_per_cm": [1443, 1446, 3039, 3123, 3130], "bonded_neighbours_Å": {"F144": "Si145 1.58", "Si145": "F144 1.58, C149 1.83, Cl148 2.03, Cl146 2.03"}, "bader_charges_e": {"F144": -0.87, "Si145": 3.1}, "homo_lumo_gap_eV": {"r²SCAN+rVV10": 7.93, "HSE06-D3(BJ)": 8.3}}]}, "structures": {"about": "Positions in Å of the reacting groups and the atoms that hold them, with the vacuum along +z. The minima and saddles are r²SCAN+rVV10's. The slab is periodic in its plane, so two bonded atoms may be printed a cell apart.", "the path's start": "F107 -1.10 4.80 15.85; Zn113 -0.92 8.29 16.19; O117 0.61 7.13 16.32; F122 1.87 4.46 16.87; Zn131 0.20 5.56 17.52; Zn133 1.99 7.89 17.70; F139 -0.81 4.11 18.26; F144 1.16 6.58 18.86; Si145 -1.27 7.87 21.01; Cl146 -0.20 9.32 20.05; Cl147 -2.03 6.57 19.61; Cl148 0.00 6.81 22.20; C149 -2.65 8.61 21.96; H150 -2.26 9.28 22.73; H151 -3.30 9.17 21.29; H152 -3.24 7.82 22.44", "the saddle": "F107 -1.11 4.89 15.82; Zn113 -0.95 8.28 16.25; O117 0.66 7.18 16.33; F122 1.78 4.52 16.83; Zn131 0.07 5.61 17.48; Zn133 2.04 8.00 17.52; F139 -0.86 4.07 18.22; F144 1.66 6.38 18.86; Si145 1.04 6.50 20.53; Cl146 2.52 7.91 20.87; Cl147 -0.88 7.01 19.17; Cl148 1.52 4.51 20.79; C149 -0.06 6.82 21.99; H150 0.54 6.66 22.89; H151 -0.42 7.85 21.99; H152 -0.91 6.14 22.00", "the path's end": "F107 -1.12 4.86 15.85; Zn113 -0.98 8.23 16.40; O117 0.69 7.19 16.26; F122 1.77 4.56 16.85; Zn131 0.05 5.63 17.48; Zn133 2.01 8.13 17.32; F139 -0.78 4.05 18.28; F144 1.98 6.35 18.98; Si145 2.54 5.81 20.40; Cl146 4.43 6.53 20.52; Cl147 -0.91 7.20 18.80; Cl148 2.54 3.79 20.18; C149 1.43 6.39 21.72; H150 1.78 6.09 22.71; H151 1.37 7.48 21.69; H152 0.43 5.99 21.56", "the deeper bound state": "F107 -1.05 4.75 15.86; O117 0.63 7.16 16.27; F122 1.85 4.50 16.88; Zn131 0.23 5.64 17.49; Zn133 2.02 7.92 17.64; Zn136 -1.42 2.37 17.65; F139 -4.77 1.32 18.85; F144 1.11 6.72 18.84; Si145 -4.90 1.49 20.46; Cl146 -3.95 -0.08 21.32; Cl147 -1.20 4.38 18.73; Cl148 -6.88 1.34 20.84; C149 -4.17 3.10 20.92; H150 -4.67 3.90 20.37; H151 -4.29 3.28 21.99; H152 -3.11 3.10 20.68"}, "run_times": ["search for a molecule's low forms with the learned potential OrbMol-v2, 2 runs (8 atoms): 15 to 17 s each on 8 vCPUs (AMD EPYC, Intel Xeon).", "search for the step's paths with the learned potential PET-MAD and D3(BJ) (152 atoms): 4,732 s on 16 vCPUs (Intel Xeon).", "r²SCAN+rVV10 relaxation, with the learned potential PET-MAD choosing the steps, 13 runs (144 to 152 atoms): 44 to 193 s each on 16 vCPUs (AMD EPYC, Intel Xeon).", "r²SCAN+rVV10 single point, with a search for lower electronic states, 16 runs (144 to 152 atoms): 71 to 305 s each on 16 vCPUs (AMD EPYC, Intel Xeon).", "r²SCAN+rVV10 relaxation of a molecule in the DFT code, with the learned potential PET-MAD choosing the steps, 3 runs (8 atoms): 29 to 61 s each on 8 vCPUs (AMD EPYC, Intel Xeon).", "r²SCAN+rVV10 single point of a molecule in the DFT code, with a search for lower electronic states, 5 runs (8 atoms): 56 to 70 s each on 8 vCPUs (AMD EPYC, Intel Xeon).", "r²SCAN+rVV10 search for saddles and their ends in the DFT code, with the learned potential PET-MAD choosing the steps (152 atoms): 3,442 s on 16 vCPUs (AMD EPYC).", "rev-vdW-DF2 single point of a molecule in the DFT code, with a search for lower electronic states, 4 runs (8 atoms): 39 to 59 s each on 8 vCPUs (AMD EPYC, Intel Xeon).", "RPBE single point of a molecule in the DFT code, with a search for lower electronic states, 4 runs (8 atoms): 21 to 33 s each on 8 vCPUs (AMD EPYC, Intel Xeon).", "HSE06-D3(BJ) single point of a molecule in the DFT code, with a search for lower electronic states, 4 runs (8 atoms): 44 to 61 s each on 8 vCPUs (AMD EPYC, Intel Xeon).", "ωB97M-V single point of a molecule in the DFT code, with a search for lower electronic states, 2 runs (8 atoms): 223 to 229 s each on 8 vCPUs (AMD EPYC).", "rev-vdW-DF2 single point, with a search for lower electronic states, 4 runs (144 to 152 atoms): 48 to 161 s each on 16 vCPUs (AMD EPYC, Intel Xeon).", "RPBE single point, with a search for lower electronic states, 4 runs (144 to 152 atoms): 33 to 76 s each on 16 vCPUs (AMD EPYC).", "HSE06-D3(BJ) single point, with a search for lower electronic states, 3 runs (144 to 152 atoms): 15 to 22 s each on one H100.", "ωB97M-V single point, with a search for lower electronic states, 2 runs (144 to 152 atoms): 29 to 46 s each on one H100.", "rev-vdW-DF2 single points on 4 structures in the DFT code, with a search for lower electronic states (152 atoms): 403 s on 16 vCPUs (Intel Xeon).", "RPBE single points on 4 structures in the DFT code, with a search for lower electronic states (152 atoms): 323 s on 16 vCPUs (AMD EPYC).", "HSE06-D3(BJ) single points on 4 structures in the DFT code, with a search for lower electronic states (152 atoms): 65 s on one H200.", "ωB97M-V single points on 4 structures in the DFT code, with a search for lower electronic states (152 atoms): 122 s on one H200.", "r²SCAN+rVV10 force constants by finite differences in the DFT code, 5 runs (144 to 152 atoms): 546 to 1,468 s each on 16 vCPUs (AMD EPYC).", "r²SCAN+rVV10 force constants by finite differences in the DFT code, 2 runs (8 atoms): 338 to 445 s each on 8 vCPUs (AMD EPYC, Intel Xeon).", "search for bound states with the learned potential PET-MAD and D3(BJ) (152 atoms): 426 s on 16 vCPUs (AMD EPYC).", "HSE06-D3(BJ) single point, with a search for lower electronic states (144 atoms): 15 s on one H200.", "ωB97M-V single point, with a search for lower electronic states, 2 runs (144 atoms): 29 to 31 s each on one H200.", "search for low forms with the learned potential PET-MAD and D3(BJ) (144 atoms): 975 s on 16 vCPUs (AMD EPYC).", "r²SCAN+rVV10 relaxation of a molecule in the DFT code, with the learned potential OrbMol-v2 choosing the steps, 2 runs (8 atoms): 35 to 36 s each on 16 vCPUs (AMD EPYC).", "a run of the DFT code that needed more memory, 2 runs (8 atoms): 96 to 100 s each on 8 vCPUs (AMD EPYC).", "ωB97M-V single point of a molecule in the DFT code, with a search for lower electronic states, 2 runs (8 atoms): 15 to 22 s each on one H200."]}